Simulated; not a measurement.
{"formula": "BiCrS2", "space_group": "P2/c", "property": "Bader charges", "method": {"name": "r²SCAN, with Bader's analysis of the density", "program": "our DFT code", "known_error": "In our tests on over 100 crystals, our DFT code's and VASP's mean charges of an element differed by 0.01 e in the median, and by about 0.3 e at most, in perchlorates, where our DFT code's match a calculation with all the electrons."}, "notes": ["A Bader charge is not an oxidation state: in a salt it's usually smaller, and in an alloy it also counts how the atoms share the space.", "Our own script averages the atoms' charges, and gives any maximum of the density on a bond between two like atoms of a non-metal or metalloid to those atoms.", "Electrons between the atoms, as in an electride, count as an atom's unless the density has a maximum there.", "The values leave out spin–orbit coupling.", "The remaining notes are on the crystal's structure and ground state.", "Without a U, r²SCAN can turn an insulating sulfide or selenide with moments into a metal, as r²SCAN did GaV₄S₈ in our tests, though most such metals had no gap in HSE06 either.", "r²SCAN can give a metal moments that are too large, or that the real one lacks, and can choose the wrong order."], "caution": "The crystal's structure or ground state is in some doubt; see the notes after the results.", "values": {"mean_charges_e": {"Bi": 0.49, "Cr": 1.42, "S": -0.95}, "mean_basin_volumes_Å3": {"Bi": 31.1, "Cr": 9.6, "S": 23.7}}, "structure": {"cell": {"a": 8.421, "b": 3.512, "c": 6.138, "beta": 104.26}, "sites": [["Bi", "2e", 0, 0.1898, 0.25], ["Cr", "2f", 0.5, 0.7493, 0.25], ["S", "4g", 0.3435, 0.2463, 0.3647]], "relaxed_in": "r²SCAN", "starting_structure": "a calculated one from the Alexandria database"}, "ground_state": {"method": "r²SCAN", "program": "our DFT code", "energy_above_hull_meV_per_atom": 0, "magnetic_order": "ferromagnetic", "kind_of_order_is_decided_in_this_method": false}, "notes_on_the_results": {"notes": ["The remaining notes are on the crystal's structure and ground state.", "The crystal's relaxation began in space group C2/m with 8 atoms in the primitive cell, and didn't keep that symmetry.", "The magnetic order is undecided, since an order that lay near or below parallel spins in rougher runs has no final run on this structure."]}, "run_times": {"this_property": ["Our DFT code, r²SCAN single point with Bader charges (16 atoms, 320 k-points, spin-polarised): 1.8 min on 16 vCPUs (AMD EPYC)."]}}